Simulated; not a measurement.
{"formula": "LaY3O6", "space_group": "C2", "property": "point defect", "of": {"defect": "F on O's site", "site": ["O", "4c", 0.1565, 0.4112, 0.0219]}, "method": {"name": "r²SCAN supercell at one k-point, searched from several starting structures in PBEsol, corrected for its size, and set against HSE06's band edges", "program": "VASP 6.6.1, with our DFT code for the band edges and the permittivity, and pydefect 0.10.1 for the correction"}, "notes": ["Each charge's spin was chosen at a k-point that splits degenerate levels, and in PBEsol unless another came close there, so a higher one may be the true one. Only the nearest neighbours are listed, so longer bonds may be left out. HSE06 often makes so wide a gap too narrow, by a few tenths of an eV or, in the widest, by over 2 eV, so levels may lie further from one edge or both than is given, and one just inside the true gap may be missed. The edges' error also passes into the formation energies of charged states, and of those with a shallow or localised carrier.", "The remaining notes are on the crystal's structure and ground state.", "The gap in r²SCAN is typically 20 to 30% too narrow, by our tests."], "caution": "Some of these results are doubtful; see the notes after them.", "values": {"host_band_gap_eV": 5.19, "stable_charges": [1, 0], "further_charges_may_be_stable": true, "transition_levels": [{"charges": "+1/0", "above_valence_band_eV": null, "below_conduction_band_eV": null}], "formation_energy_with_fermi_level_at_valence_band_top_eV": {"+1": -3.8, "0": null}, "formation_energy_with_fermi_level_in_mid_gap_eV": -1.2, "growth_for_these_energies": {"favours_the_defect": "most", "chemical_potentials_from_elements_at_0_K_eV": {"F": -6.34, "O": -6.14}, "in_equilibrium_with": ["the phases into which the crystal would decompose, in its place", "elemental La", "solid La₂O₃ from the Materials Project", "solid LaOF from the Materials Project"]}, "unpaired_electrons": {"+1": 0, "0": 1}}, "structure": {"cell": {"a": 15.293, "b": 10.789, "c": 10.785, "beta": 134.85}, "sites": [["La", "2a", 0, 0, 0], ["La", "2a", 0, 0.4939, 0], ["La", "4c", 0.03, 0.7764, 0.2831], ["Y", "2b", 0, 0.0609, 0.5], ["Y", "2b", 0, 0.5543, 0.5], ["Y", "4c", 0.0344, 0.2758, 0.7812], ["Y", "4c", 0.2415, 0.2789, 0.7386], ["Y", "4c", 0.2485, 0.5261, 0.9667], ["Y", "4c", 0.2487, 0.0262, 0.5339], ["Y", "4c", 0.2497, 0.2742, 0.249], ["O", "4c", 0.1056, 0.4049, 0.7045], ["O", "4c", 0.114, 0.1517, 0.0087], ["O", "4c", 0.1152, 0.1755, 0.4747], ["O", "4c", 0.1156, 0.9096, 0.5266], ["O", "4c", 0.1232, 0.3699, 0.2684], ["O", "4c", 0.1227, 0.6482, 0.2189], ["O", "4c", 0.123, 0.6698, 0.7568], ["O", "4c", 0.1317, 0.8761, 0.993], ["O", "4c", 0.1519, 0.1361, 0.7811], ["O", "4c", 0.1534, 0.6302, 0.5256], ["O", "4c", 0.1565, 0.4112, 0.0219], ["O", "4c", 0.1591, 0.9171, 0.2917]], "relaxed_in": "r²SCAN", "starting_structure": "a guess, made by putting other elements into another crystal's structure, and relaxing or resizing it with learned potentials"}, "ground_state": {"method": "r²SCAN", "program": "our DFT code", "energy_above_hull_meV_per_atom": 22, "magnetic_order": "none"}, "notes_on_the_results": {"notes": ["Charges from +1 to −1 were calculated, in a supercell of 80 atoms whose images lie 10.8 Å apart. There, at one mean-value k-point, away from Γ, VASP relaxed 13 defect structures with PBEsol, and then, with r²SCAN, the best at each charge that the defect held. A relaxation stops, often at its first step in the second functional, once it is predicted to gain under 4 meV more in the first or 8 meV in the second, and that gain is counted. One that runs out of steps may have up to 50 meV left. The size correction (after Kumagai and Oba) uses a static permittivity of 14.0 to 14.2 by axis. Of three sites it is on the one that is lowest at a charge of +1, by 0.03 and 0.03 eV in PBEsol. Its other charges were started only there, and on another site its levels may differ. Of the twelve sites that O has, only three were calculated.", "Aligned by the mean electrostatic potential, HSE06's valence-band top lies 0.72 eV below r²SCAN's, and its conduction-band bottom 0.29 eV above r²SCAN's, whose gap is 4.18 eV with the supercell's settings. Unless it is said below, a deep level stays put while those edges move, so its depth changes by that edge's shift.", "At a charge of +1, it has 3 Y at 2.34 to 2.50 Å, 1 La at 2.54 Å and 1 O at 2.82 Å, where O had 3 Y at 2.25 to 2.35 Å, 1 La at 2.40 Å and 1 O at 2.86 Å. At a charge of −1, with two unpaired electrons and 64% of the atoms' spin on three La and two Y, it has 3 Y at 2.30 to 2.47 Å, 1 La at 2.74 Å and 1 O at 2.74 Å, where O had 3 Y at 2.25 to 2.35 Å, 1 La at 2.40 Å and 1 O at 2.86 Å. At a charge of 0 the defect has the localised electron. 26% of its orbital is on one La, with 30% in all on two Y and 18% on another La nearby. The first La's 5 bonds to O, of 2.33 to 2.44 Å, change by between −0.01 and +0.08 Å, and its bond to F, of 2.54 Å, lengthens by 0.14 Å.", "These energies put the crystal 22 meV per atom above its competing phases of other formulas, which is within the functional's error, so it is taken as level with them, which narrows the chemical potentials' range or fixes them.", "The following capture's numbers are only for information, and aren't settled, since the energy of one of its two charges isn't. At a charge of 0 the defect can capture a hole from the valence-band top, which frees 4.43 eV. The atoms then move, by 2.9 amu^½ Å in mass-weighted distance, and give 0.98 eV to phonons, so the emission peaks at 3.45 eV. Of that relaxation, 0.30 eV is the correction for the cell's size, mostly for the ions' polarisation beyond it. The motion and its forces are only those within the cell. By the forces that set off that motion, the phonons' mean energy is 49 meV, and so the Huang–Rhys factor is 20. That makes the band 0.51 eV wide at half its height in the cold, and 0.60 eV at 300 K. The two states' parabolas cross 3.1 eV up, which is the classical barrier to capture without light. Any error in HSE06's gap passes into these energies.", "Much of the conduction-band bottom lies on La, whose 4f levels r²SCAN misplaces, so the defect's levels are less sure than usual.", "At a charge of 0 the electron settles on La, whose empty 4f levels r²SCAN puts too low, so that charge's energy and levels aren't settled. At a charge of −1, but for the move of the conduction-band bottom to HSE06's, electrons are bound hardly more deeply than in the perfect crystal, if at all, and may lie on the host. So that charge isn't counted. Whether a charge more negative than 0 is stable isn't known, since that turns on an energy that this method can't give.", "These numbers aren't settled, and are only for information. With the Fermi level at the valence-band top, the formation energy came out at 0.63 eV at a charge of 0 and 5.71 eV at −1. A localised carrier's energy is from an orbital of the distorted cell without it, and moves with its band edge from r²SCAN to HSE06. Counted from the valence-band top, the runs put the level (+1/0) at 4.43 eV and the level (0/−1) at 5.07 eV.", "F₂ and O₂ are taken as no richer than at 1000 K and 1 bar, and all else is at 0 K. With the Fermi level less than 3.80 eV above the valence-band top its energy is below zero, so it would form until it had pushed the Fermi level back."], "on_the_method": {"known_error": "Twenty donors' levels were 0.15 eV from measured ones on average, but the seven deeper than 0.1 eV were 0.4 off and the worst 1.4; formation energies were 0.5 eV off for Schottky and Frenkel pairs, nearly all in halides, and a like calculation of neutral oxygen vacancies was 0.8 eV off."}}, "run_times": {"this_property": ["Our DFT code, r²SCAN single point (40 atoms, 24 k-points): 25 s on 16 vCPUs (Intel Xeon).", "Our DFT code, HSE06 single point with band energies (40 atoms, 2×2×2 k-mesh, bands at 1 k-point): 6.3 min on 16 vCPUs (Intel Xeon).", "Our DFT code, r²SCAN single point with band energies (40 atoms, 3×3×3 k-mesh, bands at 4 k-points): 33 s on 16 vCPUs (Intel Xeon).", "Our DFT code, r²SCAN DFPT Γ-point phonons, permittivity and Born charges with their ground state (40 atoms, 24 k-points, further k-points of its own for the field's response): 4.6 min on 16 vCPUs (AMD EPYC).", "pydefect, finite-size charge corrections, 19 runs: 2 to 6 s each on 4 vCPUs, summing to 58 s.", "Its runs, timed or not, include those on the perfect crystal, and any on an element, but not those behind its hull of competing phases."]}}